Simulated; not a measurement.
{"formula": "CoSn3", "space_group": "I4_1/acd", "property": "vacancy", "of": {"defect": "Co vacancy", "charge": 0}, "method": {"name": "r²SCAN supercell, relaxed in a fixed cell", "program": "dft", "known_error": "In 25 pure metals the vacancy's energy was 0.3 eV from the measured one on average and up to 1.1 eV off; no alloy or metallic compound was checked, and of magnetic compounds only two oxides, whose O vacancies were 0.3 and 0.9 eV too high."}, "notes": ["The values leave out spin–orbit coupling.", "The remaining notes are on the crystal's structure and ground state.", "r²SCAN puts the magnetic metals Cr, Fe and Co too low in energy beside many of their compounds, so one that has been made can seem unstable, most of all where that element is among its competing phases. r²SCAN puts grey tin, the reference for Sn, about 0.1 eV per atom too far below white tin, the metal (against the real difference in Mehl et al., arXiv:2010.07168). So a metal's formation energy can be about 0.1 eV too high for each Sn atom, as our fit to measured intermetallics also finds, with a wide scatter. That changes its energy above the hull only where elemental Sn is a competing phase.", "r²SCAN can give a metal moments that are too large, or that the real one lacks, and can choose the wrong order."], "structure": {"origin_choice": 2, "cell": {"a": 6.268, "c": 34.27}, "sites": [["Co", "16d", 0, 0.25, 0.3355], ["Sn", "16f", 0.162, 0.412, 0.125], ["Sn", "32g", 0.199, 0.0522, 0.0424]], "relaxed_in": "r²SCAN", "starting_structure": "a calculated one from the Materials Project"}, "values": {"formation_energy_with_its_atom_put_in_its_element_eV": null, "element_as": null, "change_of_net_moment_muB": null}, "ground_state": {"method": "r²SCAN", "program": "dft", "energy_above_hull_meV_per_atom": 91, "magnetic_order": "antiferromagnetic"}, "notes_on_the_results": {"notes": ["Its energy isn't settled. It changes the moments of atoms over 5.1 Å away by up to 0.3 μB, so the supercell has left the crystal's magnetic state. In a supercell of 64 atoms that repeats every 8.9 Å, the calculation gave 0.29 eV for the vacancy, against ferromagnetic fcc Co (space group Fm-3m, lower in r²SCAN than its usual form). The cell's net moment changed by 1.03 μB. A lone vacancy's energy in this crystal may be very different, so nothing here counts as a value. A learned potential (PET-OMat) gave DFT its first guess."]}, "run_times": {"this_property": ["The learned potential PET-OMat, relaxations of a supercell with a vacancy (63 atoms, 1 defect position): 23 s on 16 vCPUs (Intel Xeon).", "r²SCAN relaxation in a fixed cell, 3 runs (15 k-points, spin-polarised): from 3.8 min (64 atoms, 5 steps) to 6.1 min (63 atoms, 7 steps) on 16 vCPUs (AMD EPYC), summing to 14 min.", "r²SCAN single point, 5 runs (spin-polarised): from 24 s (32 atoms, 30 k-points) to 9.0 min (64 atoms, 100 k-points) on 16 vCPUs (AMD EPYC), summing to 22 min.", "Together these used 9.6 vCPU-hours.", "Its runs, timed or not, include those on the perfect crystal, but not any shared ones behind its element's energy."]}}